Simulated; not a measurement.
{"formula": "CdGeP2", "space_group": "I-42d", "property": "band gap's change with temperature", "method": {"name": "the non-adiabatic theory of Allen, Heine and Cardona, with r²SCAN's electrons and harmonic phonons from displaced atoms in a supercell, and a learned potential's thermal expansion", "program": "VASP 6.6.1, with our DFT code for the Born charges, the electronic permittivity and the expansion's effect on the gap; UPET 0.3.1 for the learned potentials; phonopy 4.13.0 to test the phonons; and our own scripts for the force constants, the longest polar waves, Fröhlich's estimate and the expansion", "known_error": "In our tests on tetrahedral group IV, III–V and II–VI semiconductors, 12 slopes near 300 K were typically 12% off measurement, mostly too gentle, and 15 zero-point shifts 40% off (most against the values in Miglio et al., arXiv:2011.12765), mostly too large in size, but other crystals may err far more: in LiH the method missed nearly all of the gap's measured fall from 0 to 300 K."}, "notes": ["Each shift, and each change of the cell, is from the static crystal, whose atoms are at rest. A band edge's shift is positive upward in energy. The edges' wave vectors are the ground state's, and a real or warm crystal may order its valleys otherwise. Excitons, spin–orbit coupling and the phonons' anharmonicity are left out.", "The thermal expansion is by the quasi-harmonic approximation to first order, in the learned potential PET-OMAD, on a structure that the potential relaxed and DFT didn't. Its strains are put on the cell that is given, and DFT gives their effect on the gap.", "Such potentials' expansions are typically 10 to 20% off measurement, and sometimes far more, and they often err on which axis expands more.", "The phonons were calculated in one supercell, of 64 atoms and with one wave vector for its electrons, and interpolated to a mesh of 16×16×16, with a correction for longer polar waves.", "The interpolation has the atoms' dipoles but not their quadrupoles, which overstates the piezoelectric coupling to sound, and can steepen the gap's fall by a few hundredths of a meV/K.", "Fröhlich's binding, αħω, is what the field of the polar phonons alone would give a carrier at its band edge, and is only for comparison. Its mass is the square of the mean of √m over directions and over the edge's bands, a polar phonon's energy from the edge.", "The gap at 300 K is the ground state's gap plus the shift, so it has that gap's error.", "The remaining notes are on the crystal's structure and ground state.", "The gap in r²SCAN is typically 20 to 30% too narrow, by our tests."], "values": {"slope_at_300_K_meV_per_K": -0.34, "zero_point_shift_meV": -79, "shift_at_300_K_meV": -139, "change_from_0_to_300_K_meV": -60, "band_gap_at_300_K_in_r²SCAN_eV": 1.11, "by_vibrations_at_a_fixed_lattice": {"slope_at_300_K_meV_per_K": -0.24, "zero_point_shift_meV": -47, "shift_at_300_K_meV": -95}, "by_thermal_expansion": {"slope_at_300_K_meV_per_K": -0.09, "zero_point_shift_meV": -32, "shift_at_300_K_meV": -44}, "valence_edge_at_a_fixed_lattice": {"at": "Γ", "slope_at_300_K_meV_per_K": 0.06, "zero_point_shift_meV": 18, "shift_at_300_K_meV": 29}, "conduction_edge_at_a_fixed_lattice": {"at": "Γ", "slope_at_300_K_meV_per_K": -0.18, "zero_point_shift_meV": -29, "shift_at_300_K_meV": -66}, "frohlich_coupling": {"hole": 0.17, "electron": 0.1}, "frohlich_binding_meV": {"hole": 6, "electron": 4}, "frohlich_mass_m_e": {"hole": 0.27, "electron": 0.1}, "mean_electronic_permittivity": 10.8, "mean_static_permittivity": 13.2, "mean_polar_phonon_meV": 38, "mean_phonon_meV": 27, "rms_displacement_along_one_axis_pm": {"P": {"0 K": 4.9, "300 K": 9.0}, "Ge": {"0 K": 4.1, "300 K": 8.5}, "Cd": {"0 K": 4.4, "300 K": 11.1}}, "volume_change_in_a_learned_potential_percent": {"0 K": 0.48, "300 K": 0.69}, "axes_change_at_300_K_in_a_learned_potential_percent": {"a": 0.13, "c": 0.44}}, "measured": ["The measured band gap is 1.7 eV, a direct gap, at room temperature, by electroreflectance, on a single crystal, taken here to be of the form with space group I-42d (Miller, thesis, 1974).", "A measured gap includes the effects of vibrations and of spin–orbit coupling, which usually narrow it, and an optical one is lower again by the exciton's binding. Where the gap is indirect, a value that isn't said to be direct or indirect may be the lowest direct gap.", "Measured: band gap 1.72 eV.", "Measured: band gap 1.72 eV (chalcopyrite).", "Measured: band gap 1.8 eV (77 K, direct, E parallel c, photoluminescence).", "Measured: electronic permittivity 9.85 (chalcopyrite).", "Measured: static permittivity 12.02 (chalcopyrite)."], "structure": {"cell": {"a": 5.76, "c": 10.828}, "sites": [["Cd", "4a", 0, 0, 0], ["Ge", "4b", 0, 0, 0.5], ["P", "8d", 0.2834, 0.25, 0.125]], "relaxed_in": "r²SCAN", "starting_structure": "a measured one from the Crystallography Open Database"}, "ground_state": {"method": "r²SCAN", "program": "our DFT code", "energy_above_hull_meV_per_atom": 0, "band_gap_eV": 1.25, "magnetic_order": "none"}, "notes_on_the_results": {"notes": ["A second learned potential, PET-MAD, gives its own expansion, likewise of a structure that it relaxed, which moves the gap by −29 meV at 0 K and −44 meV at 300 K, with a slope of −0.100 meV/K.", "Halving that mesh moves the shifts at 0 and 300 K by 5 and 2 meV, and the slope by 0.01 meV/K.", "In VASP's runs for the vibrations, the gap between the wave vectors of the ground state's edges is 1.23 eV before any shift."]}, "run_times": {"this_property": ["Our DFT code, r²SCAN single point, 8 runs (8 atoms): from 10 s to 20 s (both of those: 200 k-points) on 4 vCPUs (Intel Xeon), summing to 1.8 min.", "Our DFT code, r²SCAN DFPT permittivity and Born charges with their ground state, 2 runs (8 atoms): 2.7 min (147 k-points, 256-point k-mesh for the field's response in a reduced basis) and 15 min (600 k-points, 1,152-point k-mesh for the field's response in a reduced basis) on 16 vCPUs (Intel Xeon).", "The learned potential PET-OMAD, relaxation, and quasi-harmonic phonons in supercells (8-atom unit cell): 1.7 min on 4 vCPUs (Intel Xeon).", "Our DFT code, r²SCAN single point with band energies, 8 runs (8 atoms, 75 k-points): from 5 s (bands at 13 k-points) to 31 s (bands at 37 k-points) on 4 vCPUs, summing to 2.3 min.", "The learned potential PET-MAD, relaxation, and quasi-harmonic phonons in supercells (8-atom unit cell): 2.6 min on 4 vCPUs (AMD EPYC)."]}}